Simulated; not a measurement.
{"material": "amorphous Sn₀.₈Zr₀.₂O₂ on monolayer MoSe₂", "family": "amorphous insulators on monolayer channels", "design": {"channel": "MoSe2", "host": "Sn", "guest": "Zr", "share": 0.2, "nitrogen": 0}, "what": "one periodic stack of amorphous Sn₀.₈Zr₀.₂O₂ and monolayer MoSe₂, with two interfaces", "formula": "Mo12Sn36Zr9H8O94Se24", "method": "A stack is periodic, with one perfect trigonal prismatic sheet of 12 formula units between the two faces of a film of the insulator. The film was melted and quenched alone by the learned potential PET-MAD, with every mass set to 25 u, and four hydrogens on each face, which extra anions balance (two H₂O in an oxide). Restraints kept it within 21 Å, the anions apart, and each hydrogen on an anion near its face. That potential, with D3's dispersion, laid the sheet on the film and set the stack's height. Then r²SCAN+rVV10 relaxed its atoms for up to about eight steps at Γ, and r²SCAN at one other k-point lined up the sheet and the film's middle by the potentials at their atoms. The insulator's edges are medians over 6 cells of the glass alone, which PET-MAD quenched and r²SCAN relaxed. They are from PBE0 with 1/ε∞ of exact exchange, in one snapshot of PET-MAD's zero-point and 300 K vibrations. The sheet is cut from the 2H crystal, as r²SCAN+rVV10 relaxes that. Its edges are the free sheet's in HSE06, each moved as spin–orbit coupling moves r²SCAN's. The code is our DFT code, but for the crystal, the spin–orbit shifts and the glass's ε∞, which are VASP's.", "check_against_measurements": {"summary": "This method failed its check, against 20 barriers for holes by photoemission on MoS₂ and WS₂ of one or more layers. A change of insulator was 1.31 eV off (root mean square), where 0.5 was allowed and predicting no change gives 1.28. The values were 1.0 eV off, and the worst, one each of TiO₂ and ZnO, 2.5 eV. Three changes of channel on silica were 0.95 eV off, against 0.57. Six conduction edges by internal photoemission were from 0.4 eV too low to 1.4 eV too high. These figures are from before hydrogen was tethered to the anions in the melt. The channel's gap, which the barrier for electrons subtracts, is unchecked, as are the density, the permittivity and the bonds.", "properties": {}}, "caveats": ["The barriers rest on the dipoles of the film's faces, which the potential and the assumed amount of hydrogen set, and the standard errors leave that out. The potential feels no long-range field, and nothing keeps a film unpolarised. So a stack's barriers are for the film's middle, between faces whose own can differ by 2 eV. An insulator that is grown on a sheet may meet it quite differently, and its screening of the sheet's gap isn't included.", "A stack has a gap if r²SCAN gives it over 0.3 eV at its one k-point. The others are averaged in, and the mean is unsound if they are the majority.", "By our own rule, a cell is partly crystallised if its cations' strongest Bragg peak is over half a perfect crystal's. Glassy ones have 0.15 to 0.4 of it, and some lie between.", "The hybrid's gaps of these glasses can miss those of real films by about 2 eV either way. Silica's is 9.9 eV against a measured 8.9 (Afanas'ev and Stesmans, 2000).", "The quick quench leaves defects in some films, such as molecules of water, or silicon with under four anions."], "this_stack": {"electron_barrier_ev": -1.255, "hole_barrier_ev": 2.946, "r2scan_gap_at_one_k_point_ev": 0.789}, "mean_of_all_stacks": {"electron_barrier_ev": -1.094, "hole_barrier_ev": 2.785, "percent_with_a_gap": 93.75}, "partly_crystallised": false, "strongest_bragg_peak_of_the_cations": 0.246, "closest_pair_across_without_hydrogen": {"atoms": "Se–O", "angstrom": 2.98}, "hydrogens_on_no_anion": 0, "quench_ps": 15.0, "structure_from_learned_potential": {"lattice_angstrom": [[11.46, 0.0, 0.0], [-5.73, 9.924, 0.0], [0.0, 0.0, 26.082]], "sites_fractional": [["Mo", 0.1721, 0.6454, 0.0554], ["Se", 0.838, 0.3116, 0.9925], ["Se", 0.8396, 0.3125, 0.1191], ["Mo", 0.3391, 0.9792, 0.0561], ["Se", 0.0052, 0.6458, 0.9921], ["Se", 0.006, 0.6453, 0.1192], ["Mo", 0.1716, 0.1444, 0.0567], ["Se", 0.8395, 0.8122, 0.9927], ["Se", 0.8409, 0.8137, 0.1202], ["Mo", 0.3403, 0.4787, 0.0562], ["Se", 0.0059, 0.1446, 0.992], ["Se", 0.0051, 0.1466, 0.119], ["Mo", 0.5063, 0.8136, 0.0568], ["Se", 0.1739, 0.4787, 0.992], ["Se", 0.1723, 0.4781, 0.1181], ["Mo", 0.5067, 0.3124, 0.0569], ["Se", 0.1723, 0.9791, 0.9925], ["Se", 0.1724, 0.9788, 0.12], ["Mo", 0.6744, 0.6464, 0.057], ["Se", 0.339, 0.3099, 0.9941], ["Se", 0.3395, 0.312, 0.12], ["Mo", 0.8394, 0.9788, 0.0562], ["Se", 0.5087, 0.6483, 0.9942], ["Se", 0.5059, 0.6457, 0.1202], ["Mo", 0.6726, 0.1459, 0.0564], ["Se", 0.3399, 0.8129, 0.9925], ["Se", 0.337, 0.8111, 0.1191], ["Mo", 0.8386, 0.4787, 0.0559], ["Se", 0.5064, 0.1464, 0.9929], ["Se", 0.5059, 0.1453, 0.1199], ["Mo", 0.0059, 0.8125, 0.0562], ["Se", 0.6721, 0.4795, 0.993], ["Se", 0.6733, 0.4791, 0.1205], ["Mo", 0.0049, 0.3115, 0.0554], ["Se", 0.6725, 0.9793, 0.9929], ["Se", 0.673, 0.98, 0.1201], ["Sn", 0.2458, 0.716, 0.3963], ["Sn", 0.743, 0.4857, 0.4844], ["O", 0.0652, 0.07, 0.2245], ["O", 0.1746, 0.791, 0.7315], ["O", 0.1715, 0.6223, 0.2236], ["O", 0.744, 0.845, 0.613], ["O", 0.5646, 0.5555, 0.3899], ["O", 0.4527, 0.0875, 0.5474], ["O", 0.2483, 0.338, 0.4357], ["O", 0.5195, 0.3135, 0.3506], ["Sn", 0.166, 0.3777, 0.3719], ["O", 0.2663, 0.3069, 0.8051], ["O", 0.0434, 0.425, 0.5224], ["O", 0.74, 0.9702, 0.8244], ["O", 0.4458, 0.9407, 0.2291], ["O", 0.8974, 0.3083, 0.663], ["O", 0.3068, 0.6909, 0.5652], ["O", 0.801, 0.7302, 0.7566], ["O", 0.7957, 0.2255, 0.3635], ["Zr", 0.8334, 0.5886, 0.6266], ["O", 0.9668, 0.6282, 0.4837], ["O", 0.9444, 0.7823, 0.6324], ["O", 0.6221, 0.7712, 0.4678], ["Sn", 0.3018, 0.0118, 0.4893], ["Sn", 0.7274, 0.7756, 0.4035], ["O", 0.1471, 0.0618, 0.5921], ["O", 0.6692, 0.558, 0.6628], ["O", 0.5511, 0.9587, 0.6362], ["O", 0.7298, 0.115, 0.7152], ["O", 0.2835, 0.824, 0.3293], ["O", 0.223, 0.8495, 0.5345], ["O", 0.0321, 0.1755, 0.3738], ["Sn", 0.9696, 0.7064, 0.752], ["O", 0.0222, 0.3883, 0.4161], ["O", 0.3697, 0.6254, 0.2727], ["Sn", 0.9851, 0.3649, 0.5953], ["O", 0.3199, 0.0793, 0.7774], ["O", 0.0555, 0.6216, 0.8044], ["Sn", 0.3911, 0.8954, 0.5834], ["O", 0.778, 0.6752, 0.4602], ["O", 0.4898, 0.1544, 0.6755], ["Sn", 0.4644, 0.5954, 0.3328], ["O", 0.5955, 0.1068, 0.8211], ["O", 0.7693, 0.1788, 0.5804], ["O", 0.3663, 0.46, 0.8983], ["O", 0.4367, 0.1151, 0.4336], ["O", 0.9614, 0.3108, 0.7763], ["O", 0.5301, 0.676, 0.559], ["O", 0.5611, 0.5211, 0.2871], ["Sn", 0.9506, 0.946, 0.6042], ["Sn", 0.9445, 0.1995, 0.7136], ["O", 0.2682, 0.3438, 0.2386], ["O", 0.4206, 0.3745, 0.7184], ["O", 0.8088, 0.4557, 0.303], ["O", 0.8948, 0.8987, 0.5316], ["O", 0.3023, 0.582, 0.8179], ["O", 0.9484, 0.0461, 0.7482], ["O", 0.9734, 0.1121, 0.646], ["Sn", 0.404, 0.3147, 0.2791], ["Zr", 0.4213, 0.3176, 0.4161], ["O", 0.2495, 0.1303, 0.3813], ["Sn", 0.6781, 0.1759, 0.6495], ["Sn", 0.6885, 0.505, 0.3409], ["Zr", 0.3483, 0.5268, 0.5964], ["O", 0.3465, 0.1003, 0.2933], ["Zr", 0.3319, 0.4652, 0.7519], ["O", 0.5439, 0.3884, 0.4724], ["O", 0.7424, 0.5792, 0.5539], ["O", 0.6899, 0.3543, 0.6324], ["O", 0.9969, 0.1643, 0.477], ["O", 0.2042, 0.0807, 0.6954], ["O", 0.0393, 0.063, 0.8402], ["O", 0.2492, 0.6034, 0.7307], ["Sn", 0.2617, 0.7269, 0.7913], ["Zr", 0.4358, 0.7213, 0.4955], ["O", 0.7992, 0.4899, 0.4058], ["O", 0.3304, 0.3824, 0.34], ["Sn", 0.6926, 0.5884, 0.812], ["Sn", 0.6053, 0.9697, 0.385], ["O", 0.7835, 0.9789, 0.3947], ["Sn", 0.1852, 0.2058, 0.642], ["O", 0.2222, 0.1276, 0.4852], ["Sn", 0.7169, 0.7376, 0.5319], ["Sn", 0.1564, 0.3405, 0.5021], ["Zr", 0.3399, 0.0233, 0.3641], ["O", 0.962, 0.8966, 0.4196], ["O", 0.0509, 0.6269, 0.3742], ["O", 0.1947, 0.8688, 0.4208], ["O", 0.3768, 0.1727, 0.8795], ["O", 0.5903, 0.7896, 0.3514], ["O", 0.4374, 0.8452, 0.4242], ["O", 0.311, 0.8511, 0.8519], ["Zr", 0.3162, 0.995, 0.7072], ["O", 0.0476, 0.8899, 0.7828], ["Sn", 0.913, 0.4261, 0.3572], ["Sn", 0.8821, 0.1806, 0.4196], ["O", 0.7195, 0.2037, 0.2465], ["Sn", 0.3199, 0.7703, 0.2609], ["O", 0.9642, 0.5919, 0.6901], ["O", 0.6245, 0.8363, 0.7355], ["O", 0.4191, 0.9068, 0.7531], ["Sn", 0.0917, 0.0875, 0.4273], ["O", 0.3061, 0.582, 0.3779], ["O", 0.0768, 0.4217, 0.3137], ["Sn", 0.1128, 0.635, 0.5273], ["O", 0.8368, 0.3754, 0.8759], ["O", 0.3316, 0.5048, 0.5163], ["Sn", 0.53, 0.3647, 0.6629], ["O", 0.1424, 0.314, 0.581], ["O", 0.4419, 0.6363, 0.6588], ["O", 0.1684, 0.5045, 0.6333], ["O", 0.7834, 0.7471, 0.858], ["Sn", 0.8791, 0.9007, 0.8093], ["O", 0.235, 0.6517, 0.4686], ["O", 0.6924, 0.0909, 0.4522], ["Sn", 0.4221, 0.356, 0.8535], ["O", 0.3758, 0.3572, 0.6181], ["Zr", 0.9625, 0.7188, 0.4165], ["Sn", 0.5258, 0.1233, 0.2618], ["O", 0.6191, 0.4305, 0.8603], ["O", 0.5229, 0.9142, 0.5274], ["O", 0.1578, 0.2939, 0.7105], ["O", 0.8231, 0.7061, 0.3562], ["Sn", 0.1596, 0.6496, 0.6736], ["O", 0.271, 0.8435, 0.6447], ["O", 0.8044, 0.5119, 0.7769], ["O", 0.4992, 0.5287, 0.7999], ["Sn", 0.6414, 0.1353, 0.5189], ["Sn", 0.6152, 0.9853, 0.7708], ["O", 0.5168, 0.2796, 0.231], ["Sn", 0.4055, 0.0459, 0.8377], ["O", 0.5257, 0.0455, 0.3371], ["O", 0.7544, 0.3298, 0.5063], ["Sn", 0.9065, 0.4282, 0.8067], ["O", 0.0108, 0.3176, 0.2092], ["Sn", 0.603, 0.8153, 0.6613], ["Sn", 0.1752, 0.453, 0.2456], ["O", 0.9913, 0.5559, 0.5905], ["Zr", 0.1475, 0.1116, 0.7766], ["H", 0.93, 0.2874, 0.2296], ["H", 0.7548, 0.2964, 0.2583], ["H", 0.9849, 0.0673, 0.237], ["H", 0.132, 0.1657, 0.2265], ["H", 0.781, 0.0495, 0.8459], ["H", 0.3331, 0.5725, 0.8516], ["H", 0.4438, 0.5247, 0.9175], ["H", 0.7529, 0.3782, 0.8772]]}, "structure_after_r2scan": {"lattice_angstrom": [[11.46, 0.0, 0.0], [-5.73, 9.924, 0.0], [0.0, 0.0, 26.082]], "sites_fractional": [["Mo", 0.1891, 0.6363, 0.0607], ["Se", 0.8566, 0.3021, 0.9963], ["Se", 0.8549, 0.3027, 0.1235], ["Mo", 0.3568, 0.9694, 0.0607], ["Se", 0.0237, 0.6364, 0.9963], ["Se", 0.0213, 0.6356, 0.1237], ["Mo", 0.19, 0.135, 0.0603], ["Se", 0.8566, 0.8023, 0.9968], ["Se", 0.8576, 0.803, 0.1244], ["Mo", 0.3573, 0.4687, 0.0613], ["Se", 0.0229, 0.1356, 0.9966], ["Se", 0.0232, 0.1352, 0.1235], ["Mo", 0.5235, 0.8029, 0.0612], ["Se", 0.1902, 0.4693, 0.9976], ["Se", 0.1896, 0.4693, 0.1238], ["Mo", 0.524, 0.3022, 0.0605], ["Se", 0.1906, 0.9691, 0.9964], ["Se", 0.1902, 0.9693, 0.1245], ["Mo", 0.6909, 0.6357, 0.061], ["Se", 0.3572, 0.3022, 0.9975], ["Se", 0.3572, 0.3011, 0.1242], ["Mo", 0.8563, 0.9687, 0.0604], ["Se", 0.5245, 0.6366, 0.9983], ["Se", 0.5243, 0.6359, 0.1251], ["Mo", 0.6898, 0.1357, 0.0602], ["Se", 0.3567, 0.8024, 0.9971], ["Se", 0.3556, 0.8021, 0.1242], ["Mo", 0.856, 0.4692, 0.0598], ["Se", 0.5233, 0.1354, 0.9966], ["Se", 0.524, 0.1361, 0.1241], ["Mo", 0.0237, 0.803, 0.0603], ["Se", 0.6895, 0.4694, 0.9964], ["Se", 0.6903, 0.4683, 0.1246], ["Mo", 0.022, 0.3018, 0.0606], ["Se", 0.6895, 0.9685, 0.9968], ["Se", 0.6904, 0.9701, 0.1246], ["Sn", 0.2383, 0.7155, 0.3921], ["Sn", 0.7394, 0.4906, 0.4819], ["O", 0.1157, 0.1276, 0.2489], ["O", 0.1728, 0.7931, 0.7322], ["O", 0.1509, 0.6291, 0.2265], ["O", 0.7513, 0.839, 0.6104], ["O", 0.5473, 0.5614, 0.3895], ["O", 0.4377, 0.0884, 0.5627], ["O", 0.2431, 0.3551, 0.4325], ["O", 0.5257, 0.3189, 0.3609], ["Sn", 0.155, 0.3805, 0.3686], ["O", 0.2771, 0.3155, 0.8037], ["O", 0.0498, 0.4285, 0.5196], ["O", 0.7414, 0.9798, 0.8187], ["O", 0.4351, 0.9522, 0.2307], ["O", 0.8909, 0.2886, 0.6501], ["O", 0.2989, 0.6881, 0.563], ["O", 0.8046, 0.7397, 0.7493], ["O", 0.794, 0.225, 0.3599], ["Zr", 0.8319, 0.5891, 0.6253], ["O", 0.9609, 0.6293, 0.4804], ["O", 0.9565, 0.7834, 0.6325], ["O", 0.619, 0.7763, 0.4687], ["Sn", 0.2825, 0.0411, 0.5133], ["Sn", 0.7161, 0.7724, 0.4022], ["O", 0.1646, 0.0595, 0.5864], ["O", 0.6691, 0.5637, 0.6607], ["O", 0.542, 0.937, 0.6355], ["O", 0.7287, 0.1255, 0.7101], ["O", 0.2879, 0.8333, 0.3288], ["O", 0.211, 0.851, 0.5363], ["O", 0.0287, 0.1769, 0.3734], ["Sn", 0.9679, 0.7112, 0.7508], ["O", 0.0119, 0.39, 0.4137], ["O", 0.3646, 0.6387, 0.2689], ["Sn", 0.0041, 0.3851, 0.5929], ["O", 0.3188, 0.0817, 0.777], ["O", 0.0488, 0.6215, 0.8025], ["Sn", 0.387, 0.89, 0.5842], ["O", 0.7728, 0.6802, 0.4586], ["O", 0.4885, 0.1473, 0.6738], ["Sn", 0.4554, 0.5974, 0.3265], ["O", 0.5932, 0.1096, 0.8163], ["O", 0.7159, 0.1515, 0.5712], ["O", 0.3655, 0.468, 0.8967], ["O", 0.4263, 0.0905, 0.458], ["O", 0.9632, 0.3285, 0.7639], ["O", 0.5285, 0.6875, 0.5611], ["O", 0.5498, 0.5147, 0.2875], ["Sn", 0.9604, 0.941, 0.6012], ["Sn", 0.9431, 0.1995, 0.7074], ["O", 0.2847, 0.3864, 0.2303], ["O", 0.4222, 0.3655, 0.72], ["O", 0.8008, 0.4576, 0.3004], ["O", 0.9027, 0.8974, 0.5291], ["O", 0.2823, 0.571, 0.8187], ["O", 0.948, 0.0503, 0.743], ["O", 0.9831, 0.1042, 0.6401], ["Sn", 0.3577, 0.2943, 0.2734], ["Zr", 0.4247, 0.3514, 0.4151], ["O", 0.2641, 0.1436, 0.3943], ["Sn", 0.6664, 0.1675, 0.6419], ["Sn", 0.6788, 0.5025, 0.3385], ["Zr", 0.3506, 0.5288, 0.5956], ["O", 0.3376, 0.1046, 0.3048], ["Zr", 0.3395, 0.4776, 0.7495], ["O", 0.5383, 0.4016, 0.4745], ["O", 0.7451, 0.5865, 0.5528], ["O", 0.6922, 0.3581, 0.6349], ["O", 0.9902, 0.1677, 0.4759], ["O", 0.2022, 0.0763, 0.6922], ["O", 0.0419, 0.0759, 0.8342], ["O", 0.2526, 0.6098, 0.7301], ["Sn", 0.2561, 0.7237, 0.7924], ["Zr", 0.4287, 0.7242, 0.4929], ["O", 0.7952, 0.4954, 0.4036], ["O", 0.3169, 0.3776, 0.3364], ["Sn", 0.6805, 0.5983, 0.8031], ["Sn", 0.6014, 0.9651, 0.3829], ["O", 0.7805, 0.9771, 0.3946], ["Sn", 0.1919, 0.2042, 0.6394], ["O", 0.2123, 0.159, 0.491], ["Sn", 0.7162, 0.7439, 0.5314], ["Sn", 0.1609, 0.3366, 0.5018], ["Zr", 0.3405, 0.0257, 0.376], ["O", 0.9641, 0.9017, 0.4177], ["O", 0.0432, 0.6254, 0.3694], ["O", 0.1803, 0.8603, 0.4135], ["O", 0.378, 0.1641, 0.8834], ["O", 0.5878, 0.7907, 0.3477], ["O", 0.4333, 0.8373, 0.4207], ["O", 0.306, 0.851, 0.8511], ["Zr", 0.3172, 0.9949, 0.7072], ["O", 0.0475, 0.8965, 0.7802], ["Sn", 0.9055, 0.4259, 0.354], ["Sn", 0.8742, 0.1827, 0.419], ["O", 0.7016, 0.2093, 0.2506], ["Sn", 0.3095, 0.7782, 0.2587], ["O", 0.9627, 0.5902, 0.6893], ["O", 0.6432, 0.8537, 0.7294], ["O", 0.4172, 0.9032, 0.7527], ["Sn", 0.0869, 0.0918, 0.4276], ["O", 0.2983, 0.5824, 0.3726], ["O", 0.0683, 0.4241, 0.3104], ["Sn", 0.1095, 0.642, 0.5232], ["O", 0.8242, 0.3666, 0.8694], ["O", 0.3354, 0.5062, 0.5159], ["Sn", 0.5327, 0.3679, 0.6638], ["O", 0.1506, 0.3198, 0.581], ["O", 0.4427, 0.6229, 0.6614], ["O", 0.1725, 0.5117, 0.6346], ["O", 0.7786, 0.7533, 0.8503], ["Sn", 0.88, 0.9099, 0.8038], ["O", 0.2298, 0.6535, 0.4654], ["O", 0.6823, 0.089, 0.4486], ["Sn", 0.4034, 0.3394, 0.8609], ["O", 0.3799, 0.3577, 0.6168], ["Zr", 0.9598, 0.7219, 0.4122], ["Sn", 0.5095, 0.1272, 0.2673], ["O", 0.5964, 0.4346, 0.8476], ["O", 0.4984, 0.9137, 0.5216], ["O", 0.1567, 0.2898, 0.7063], ["O", 0.8111, 0.7056, 0.3547], ["Sn", 0.1591, 0.6543, 0.6752], ["O", 0.2671, 0.8428, 0.645], ["O", 0.7986, 0.5189, 0.7739], ["O", 0.5092, 0.5851, 0.7822], ["Sn", 0.6001, 0.1311, 0.5086], ["Sn", 0.6165, 0.9914, 0.765], ["O", 0.4823, 0.2663, 0.2311], ["Sn", 0.4052, 0.0448, 0.8363], ["O", 0.5219, 0.0555, 0.3438], ["O", 0.7366, 0.3258, 0.5007], ["Sn", 0.8974, 0.4288, 0.8013], ["O", 0.0048, 0.2945, 0.2153], ["Sn", 0.6048, 0.8036, 0.6577], ["Sn", 0.1648, 0.463, 0.2398], ["O", 0.9903, 0.559, 0.587], ["Zr", 0.1514, 0.1219, 0.7721], ["H", 0.921, 0.2715, 0.2326], ["H", 0.7398, 0.3038, 0.2606], ["H", 0.0304, 0.05, 0.2591], ["H", 0.0849, 0.1829, 0.2315], ["H", 0.7635, 0.0432, 0.8466], ["H", 0.3143, 0.563, 0.8524], ["H", 0.4419, 0.5293, 0.9176], ["H", 0.7424, 0.3731, 0.8715]]}, "definitions": "The barrier for holes is the channel's valence edge less the insulator's, and that for electrons is the insulator's conduction edge less the channel's. By our own rule, the glass's valence edge passes over one filled level for every 20 anions, which in oxides usually puts it 0.2 to 0.7 eV under the highest, and with nitrogen can put it further. Its conduction edge passes over up to as many empty levels that are spread over fewer than ten atoms.", "run_times": ["r²SCAN and HSE06 on the channel in our DFT code, 2 runs (3 to 12 atoms): 10 to 58 s each on 16 vCPUs (AMD EPYC).", "melt, quench and vibrations of the glass with PET-MAD, 6 runs (105 atoms): 1,659 to 2,196 s each on 4 vCPUs (AMD EPYC).", "r²SCAN relaxation of the glass in our DFT code, 6 runs (105 atoms): 96 to 334 s each on 16 vCPUs (AMD EPYC, Intel Xeon).", "levels of the glass in our DFT code, once with HSE06 and twice with dielectric-dependent PBE0, 6 runs (105 atoms): 301 to 720 s each on 16 vCPUs (AMD EPYC, Intel Xeon).", "melt and quench of the film with PET-MAD, 16 runs (147 atoms): 1,055 to 3,185 s each on 4 vCPUs (AMD EPYC, Intel Xeon).", "relaxation of the sheet on the film with PET-MAD and D3, 16 runs (183 atoms): 414 to 853 s each on 4 vCPUs (AMD EPYC).", "r²SCAN+rVV10 relaxation of the stack in our DFT code, 16 runs (183 atoms): 95 to 271 s each on 16 vCPUs (AMD EPYC, Intel Xeon)."]}